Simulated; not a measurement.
{"formula": "Ba6TeSe5", "space_group": "C2/m", "property": "orbital make-up of the electronic states", "method": {"name": "r²SCAN+rVV10, with Löwdin's projections of the states", "program": "our DFT code", "known_error": "In our tests on 61 crystals, our DFT code and VASP agreed within 0.05 eV on a centre and 1 point on a share nine times in ten, but another choice of orbitals often changes a share by 10 to 60% of itself, and typically moves a centre by 0.1 eV, or by 0.3 for an early metal's d and 0.7 for a metal's p."}, "notes": ["Our DFT code projects the states on free atoms' orbitals, made orthogonal by Löwdin's method, and our own script averages over energy, so counts and shares are approximate.", "A shell's centre is the mean energy of the middle 80% of its filled states, over all its element's atoms, and its marks are the means around their 10% and 90% points. Its count includes its share of the bonds, so a formally empty shell has one too.", "Energies are from the valence-band top, and states are counted down to −17 eV. A shell may have gaps between its marks, so its centre is a mean and needn't be a level. Weight in a distant band can pull a mark far out, and the centre too.", "The shares of the highest filled and the lowest empty state are means over any states that are degenerate with them. Those within 0.3 eV can differ, since a flatter band nearby can outweigh that state.", "The rest of the states lies in shells that aren't named, such as most elements' outer s, or in no orbital, as between the atoms. Most metals' empty p shells aren't projected on, so their neighbours' counts and shares take in part of that weight.", "The empty d shell of Ba is projected on for the shares, and not for the counts.", "The d shell of Ba is wide enough to take in part of the neighbours' states, so its weight in the filled states can be too high.", "These states are calculated without spin–orbit coupling, which would split Ba 5p, Se 4p and Te 5p.", "The remaining notes are on the crystal's structure and ground state.", "The gap in r²SCAN+rVV10 is typically 20 to 30% too narrow, by our tests.", "With spin–orbit coupling a gap in r²SCAN+rVV10 is usually too narrow, so it needn't be nearer the real one than the gap without."], "structure": {"cell": {"a": 8.182, "b": 14.168, "c": 8.178, "beta": 109.5}, "sites": [["Ba", "4i", 0.2577, 0, 0.7442], ["Ba", "8j", 0.2435, 0.3284, 0.7458], ["Te", "2a", 0, 0, 0], ["Se", "2d", 0, 0.5, 0.5], ["Se", "4g", 0, 0.3331, 0], ["Se", "4h", 0, 0.1647, 0.5]], "relaxed_in": "r²SCAN+rVV10", "starting_structure": "a calculated one from the Alexandria database"}, "values": {"filled_shells": {"Ba 5p": {"electrons_per_atom": 6.0, "centre_eV": -12.1, "lower_mark_eV": -12.6, "upper_mark_eV": -11.3}, "Te 5s": {"electrons_per_atom": 1.8, "centre_eV": -8.96, "lower_mark_eV": -10.5, "upper_mark_eV": -8.9}, "Te 5p": {"electrons_per_atom": 5.4, "centre_eV": -0.69, "lower_mark_eV": -1.6, "upper_mark_eV": -0.2}, "Se 4p": {"electrons_per_atom": 5.5, "centre_eV": -0.95, "lower_mark_eV": -1.6, "upper_mark_eV": -0.5}}, "shares_within_0.3_eV_of_the_valence_band_top_percent": {"Se 4p": 52, "Te 5p": 37, "Ba 5d": 8, "the rest": 3}, "shares_within_0.3_eV_of_the_conduction_band_bottom_percent": {"Ba 5d": 95, "Se 4p": 2, "the rest": 2}, "shares_of_the_highest_filled_state_percent": {"Se 4p": 63, "Te 5p": 33, "Ba 5d": 1, "the rest": 3}, "shares_of_the_lowest_empty_state_percent": {"Ba 5d": 98, "the rest": 2}}, "ground_state": {"method": "r²SCAN+rVV10", "program": "our DFT code", "energy_above_hull_meV_per_atom": 11, "magnetic_order": "none"}, "notes_on_the_results": {"notes": ["The highest energy at which Ba 5p holds most of the states is −11.88 eV, and the next band begins 0.75 eV above that."]}, "run_times": {"this_property": ["Our DFT code, r²SCAN+rVV10 single point with density of states, 2 runs (12 atoms, 4×4×4 k-mesh, 8×8×8 k-mesh for the density of states): 42 to 59 s each on 16 vCPUs (AMD EPYC).", "Of these, the runs added for the analysis of the shells (methods run: r²SCAN+rVV10) used 16 vCPU-minutes.", "Of these, the runs added for the analysis of the band edges (methods run: r²SCAN+rVV10) used 11 vCPU-minutes.", "A calculation may also rest on runs that weren't added for it."]}}